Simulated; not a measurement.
{"formula": "K2NaIrH6", "space_group": "Fm-3m", "property": "spin–orbit splittings at the band edges", "method": {"name": "r²SCAN with spin–orbit coupling", "program": "dft", "known_error": "In our tests on 11 semiconductors with no atom heavier than tellurium, r²SCAN's split-off energies were typically 5% under the measured ones (in Carrier and Wei, arXiv:cond-mat/0403409), while its gaps are usually too narrow, and its spin splittings have had only one test against measurement (Sakano et al., arXiv:1205.3005)."}, "notes": ["The bands, and so the gap, were made self-consistent with spin–orbit coupling, with no atom moved.", "The crystal has an inversion, which with time reversal keeps every level twofold, so no band's spins are split.", "The remaining notes are on the crystal's structure and ground state.", "The gap in r²SCAN is typically 20 to 30% too narrow, by our tests.", "With spin–orbit coupling a gap in r²SCAN is usually too narrow, so it needn't be nearer the real one than the gap without."], "structure": {"cell": {"a": 8.021}, "sites": [["K", "8c", 0.25, 0.25, 0.25], ["Na", "4a", 0, 0, 0], ["Ir", "4b", 0.5, 0.5, 0.5], ["H", "24e", 0.2903, 0, 0]], "relaxed_in": "r²SCAN", "starting_structure": "a calculated one from the Alexandria database"}, "values": {"r²SCAN_gap_without_the_coupling_eV": 2.92, "r²SCAN_gap_with_the_coupling_eV": 2.6, "valence_top_at": "Γ", "conduction_bottom_at": "X", "valence_split_off_energy_eV": 0.62, "valence_spin_splitting_meV": 0, "valence_spin_splitting_coefficient_α_eV_Å": 0, "conduction_spin_splitting_meV": 0, "conduction_spin_splitting_coefficient_α_eV_Å": 0}, "ground_state": {"method": "r²SCAN", "program": "dft", "energy_above_hull_meV_per_atom": 4, "magnetic_order": "none"}, "notes_on_the_results": {"notes": ["Without the coupling, the valence edge at W has three levels within 75 meV. With it, the second pair of levels there lies 619 meV lower than the first, and the third 636 meV lower. That fits one threefold level which the crystal field has split, with a split-off energy of 624 meV, though the levels' orbitals weren't examined. The coupling has the reverse of its sign in p orbitals, so papers often give this energy a minus sign.", "Without the coupling, the conduction edge isn't a threefold level that lies clear of the other bands, so it gets no split-off energy."]}, "run_times": {"this_property": ["r²SCAN+SOC single point with band energies (10 atoms, 4×4×4 k-mesh, with a search for the band edges over many further k-points): 9 s on 16 vCPUs (Intel Xeon)."]}}